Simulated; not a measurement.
{"formula": "Ga4BiAs3", "space_group": "Amm2", "property": "lattice thermal conductivity", "of": {"temperature_K": 600}, "method": {"name": "the phonons' Boltzmann equation with three-phonon, four-phonon and isotope scattering but none by electrons, and wave-like tunnelling between branches, on forces from r²SCAN+rVV10", "program": "The DFT code, phono3py 4.13 and FourPhonon 1.3, with our own scripts for the force constants", "known_error": "In our test of r²SCAN near 300 K on 44 crystals that are bonded in three dimensions, it lay typically 13% above single crystals' measured values and 50% above polycrystals', and one in ten was off by a factor of 2. None of those was a metal or a magnet, or held hydrogen."}, "notes": ["Bi and As are ordered here on sites with like surroundings, over which a real sample may mix them at random. The conductivity is the ordered model's. Scattering by disorder is left out, so the disordered alloy's may be several times lower, above all where it mixes unlike masses.", "The conductivity is a mean over directions, for the perfect lattice as it is at 0 K, whether or not that survives to this temperature.", "The force constants were fitted to the forces in 178 randomly displaced supercells, without the long-range forces of Born charges, which need a gap.", "The strongest bonds set the cubic forces' share, which says little of a loosely held atom.", "The carriers' medians are weighted by the heat that each mode carries, and that of the free path needn't be the product of the other two. These medians follow whichever modes still carry the heat, so more scattering can raise them.", "Branches are counted from the lowest at each wavevector.", "The phonons' mesh has 1,530 wavevectors, and a listed mode's share of the heat is that of all its equivalent wavevectors together. The modes nearest Γ also stand for the longer waves that the mesh misses, so their shares, and those of the lowest frequencies, depend on the mesh. The four-phonon rates are sampled at random, so the lifetime and share of a mode that is scattered mostly that way can be far off.", "Tunnelling between branches is in the conductivity, and is left out of the shares of the heat and of the medians. Tunnelling isn't calculated again for any figure in grains, with one isotope or without four-phonon scattering.", "The grains' walls are taken to scatter every phonon.", "The heat capacity and the diffusivity too are the vibrations' alone.", "The supercells' electrons are smeared by 0.2 eV, which weakens any anomaly that comes from the Fermi surface.", "Wavevectors q are in the reciprocal axes of the conventional cell.", "The vibrations are calculated without spin–orbit coupling, which can shift them with such heavy atoms."], "caution": "The crystal's structure or ground state is in some doubt; see the notes after the results.", "structure": {"cell": {"a": 4.104, "b": 8.231, "c": 11.665}, "sites": [["Ga", "2a", 0, 0, 0], ["Ga", "2a", 0, 0, 0.4841], ["Ga", "4e", 0.5, 0.2371, 0.2298], ["Bi", "2b", 0.5, 0, 0.8603], ["As", "2b", 0.5, 0, 0.3599], ["As", "4d", 0, 0.2495, 0.6109]], "relaxed_in": "r²SCAN+rVV10", "starting_structure": "a calculated one from the Alexandria database"}, "values": {"conductivity_W_per_m_K": 6.0, "conductivity_by_axis_W_per_m_K": {"a": 7.2, "b": 5.5, "c": 5.5}, "isotopically_pure_conductivity_W_per_m_K": 6.1, "conductivity_in_100_nm_grains_W_per_m_K": 4.0, "lattice_thermal_diffusivity_mm2_per_s": 3.6, "isochoric_heat_capacity_MJ_per_m3_K": 1.66, "heat_carriers": {"median_free_path_nm": 29, "median_speed_km_per_s": 2.0, "median_lifetime_ps": 17, "percent_of_heat_capacity_that_carries_half_the_heat": 2.9}, "frequency_below_which_heat_is_carried_cm-1": {"50%": 49, "90%": 112}, "percent_of_heat_by_frequency_cm-1": {"0 to 20": 14, "20 to 40": 25, "40 to 60": 21, "60 to 80": 15, "80 to 100": 10, "100 to 120": 5, "120 to 140": 4, "140 to 160": 2, "over 160": 3}, "percent_of_heat_by_branch": {"1": 19, "2": 22, "3": 15, "4": 8, "5": 4, "6": 4, "7 to 24": 28}, "modes_that_carry_the_most_heat": [{"branch": 3, "at": "q = (0, 0, 1/5)", "equivalent_wavevectors": 2, "frequency_cm-1": 23, "speed_km_per_s": 4.0, "lifetime_ps": 120, "percent_of_heat": 2.0}, {"branch": 3, "at": "q = (0, 1/9, 1/5)", "equivalent_wavevectors": 4, "frequency_cm-1": 33, "speed_km_per_s": 4.3, "lifetime_ps": 52, "percent_of_heat": 1.6}, {"branch": 1, "at": "q = (1/17, 0, 0)", "equivalent_wavevectors": 2, "frequency_cm-1": 10, "speed_km_per_s": 2.0, "lifetime_ps": 450, "percent_of_heat": 1.5}, {"branch": 1, "at": "q = (1/17, 1/9, 1/5)", "equivalent_wavevectors": 8, "frequency_cm-1": 17, "speed_km_per_s": 2.0, "lifetime_ps": 140, "percent_of_heat": 1.4}, {"branch": 3, "at": "q = (0, 1/9, 0)", "equivalent_wavevectors": 2, "frequency_cm-1": 20, "speed_km_per_s": 4.4, "lifetime_ps": 89, "percent_of_heat": 1.3}, {"branch": 3, "at": "q = (1/17, 0, 0)", "equivalent_wavevectors": 2, "frequency_cm-1": 21, "speed_km_per_s": 4.2, "lifetime_ps": 87, "percent_of_heat": 1.3}, {"branch": 2, "at": "q = (0, 1/9, 0)", "equivalent_wavevectors": 2, "frequency_cm-1": 13, "speed_km_per_s": 2.8, "lifetime_ps": 220, "percent_of_heat": 1.3}, {"branch": 1, "at": "q = (0, 1/9, 1/5)", "equivalent_wavevectors": 4, "frequency_cm-1": 16, "speed_km_per_s": 2.2, "lifetime_ps": 150, "percent_of_heat": 1.2}], "heat_capacity_weighted_anharmonic_linewidth_percent_of_frequency": 1.6, "cubic_forces_at_classical_thermal_displacements_percent_of_harmonic": 24, "four_phonon_percent_of_heat_carrying_phonons_scattering": 22, "tunnelling_percent_of_conductivity": 2}, "ground_state": {"method": "r²SCAN+rVV10", "program": "dft", "energy_above_hull_meV_per_atom": 61, "magnetic_order": "none"}, "notes_on_the_results": {"notes": ["In r²SCAN+rVV10 the crystal has no gap, or one of under 0.1 eV. Heat that electrons carry, which is most of a good metal's, is left out, and so is their scattering of phonons. In our test, InAs, InSb and black phosphorus, whose calculated gaps are under 0.1 eV, came within 13% of their measured conductivities. Cu, TiC and θ-TaN came within 15% of the lattice's part in published calculations that have that scattering, but W was 4 times as high. Al was about 2 to 3.5 times as high as published even without it. TiN, HfN, TaC and NbC, which were checked for their high values, were 4 to 9 times as high as published lattice parts.", "The conductivity would be 33% higher without four-phonon scattering, and 3% lower in the relaxation-time approximation.", "Our own correction for the longest sound waves, which phono3py's mesh samples poorly, gives 9% of the conductivity.", "A separate calculation of its harmonic spectrum, by frozen waves, found no imaginary mode at its own wavevectors.", "The remaining notes are on the crystal's structure and ground state.", "The ground state's bands, in r²SCAN+rVV10, touch or overlap only slightly, and that functional can close a real gap."]}, "run_times": {"this_property": ["Drawing of randomly displaced supercells: 1 s on 4 vCPUs (AMD EPYC).", "r²SCAN+rVV10 single point, 182 runs: from 11 s (24 atoms, 3×3×3 k-mesh) to 76 s (40 atoms, 24 k-points) on 16 vCPUs, summing to 76 min.", "phono3py and FourPhonon, phonon Boltzmann transport with three-phonon scattering and randomly sampled four-phonon processes, after a fit of force constants to given forces (8 atoms, 1,530 three-phonon q-points): 4.8 min on 16 vCPUs (AMD EPYC).", "Together these used 22 vCPU-hours."]}}